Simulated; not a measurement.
{"formula": "Hf2Nb3P2", "space_group": "C2/m", "property": "orbital make-up of the electronic states", "method": {"name": "r²SCAN, with Löwdin's projections of the states", "program": "our DFT code", "known_error": "In our tests on 61 crystals, our DFT code and VASP agreed within 0.05 eV on a centre and 1 point on a share nine times in ten, but another choice of orbitals often changes a share by 10 to 60% of itself, and typically moves a centre by 0.1 eV, or by 0.3 for an early metal's d and 0.7 for a metal's p."}, "notes": ["Our DFT code projects the states on free atoms' orbitals, made orthogonal by Löwdin's method, and our own script averages over energy, so counts and shares are approximate.", "A shell's centre is the mean energy of the middle 80% of its filled states, over all its element's atoms, and its marks are the means around their 10% and 90% points. Its count includes its share of the bonds, so a formally empty shell has one too.", "Energies are from the Fermi level, and states are counted down to −17 eV. A shell may have gaps between its marks, so its centre is a mean and needn't be a level. Weight in a distant band can pull a mark far out, and the centre too.", "Densities of states are of both spins, and are converged to about 5%, except beside narrow peaks and in dips. Those at the Fermi level are averaged over about 0.1 eV, so beside a steep edge they take in its tail.", "The rest of the states lies in shells that aren't named, such as most elements' outer s, or in no orbital, as between the atoms. Most metals' empty p shells aren't projected on, so their neighbours' counts and shares take in part of that weight.", "These states are calculated without spin–orbit coupling, which would split Hf 5d."], "structure": {"cell": {"a": 9.94, "b": 3.56, "c": 7.413, "beta": 112.26}, "sites": [["Hf", "4i", 0.3642, 0, 0.1956], ["Nb", "2a", 0, 0, 0], ["Nb", "4i", 0.1285, 0, 0.4396], ["P", "4i", 0.3341, 0, 0.7834]], "relaxed_in": "r²SCAN", "starting_structure": "a calculated one from the Alexandria database"}, "values": {"filled_shells": {"Hf 5d": {"electrons_per_atom": 3.0, "centre_eV": -2.17, "lower_mark_eV": -6.4, "upper_mark_eV": -0.5}, "Nb 4d": {"electrons_per_atom": 4.4, "centre_eV": -2.32, "lower_mark_eV": -6.1, "upper_mark_eV": -0.6}, "P 3p": {"electrons_per_atom": 3.6, "centre_eV": -4.77, "lower_mark_eV": -6.2, "upper_mark_eV": -2.5}}, "states_at_the_fermi_level_per_eV_per_atom": 0.45, "mean_states_per_eV_per_atom_in_ranges_from_the_fermi_level": {"−1.5 to 0 eV": 0.77, "−0.3 to 0 eV": 0.41, "0 to 0.3 eV": 0.47, "0 to 1.5 eV": 0.54}, "shares_at_the_fermi_level_percent": {"Nb 4d": 66, "Hf 5d": 22, "P 3p": 4, "the rest": 7}, "states_at_the_fermi_level_per_eV_per_atom_of_its_element": {"Hf 5d": 0.35, "Nb 4d": 0.68, "P 3p": 0.068}}, "ground_state": {"method": "r²SCAN", "program": "our DFT code", "energy_above_hull_meV_per_atom": 100, "magnetic_order": "none"}, "notes_on_the_results": {"notes": ["Within 1.5 eV of the Fermi level the density of states, per eV and atom and averaged over about 0.1 eV, is highest (1.09) at −0.85 eV. It stays above half of that from −2.68 to −0.33 eV, which reaches beyond those 1.5 eV. Within 1.5 eV of the Fermi level it is lowest (0.41) at −0.15 eV."]}, "run_times": {"this_property": ["Our DFT code, r²SCAN single point with density of states (7 atoms, 11×11×11 k-mesh, 21×21×21 k-mesh for the density of states): 71 s on 16 vCPUs (AMD EPYC)."]}}